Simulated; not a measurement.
{"formula": "LiVS2", "space_group": "P-3m1", "property": "band gap", "method": {"name": "HSE06, without phonons or spin–orbit coupling", "program": "dft", "known_error": "In our tests on 44 magnetic insulators of 3d metals, HSE06 missed the measured gap, mostly an edge of absorption, by 0.7 eV on average, and was usually too wide."}, "notes": ["Whether the gap is direct is judged in the zone of the magnetic cell, which is twice as large as the crystal's primitive cell and folds its bands.", "HSE06 can open a false gap in a magnetic chalcogenide, pnictide or intermetallic compound of V, Cr, Fe, Co or Ni that is really a metal, or make a real gap far too wide: in one of our tests three times the measured one.", "The remaining notes are on the crystal's structure and ground state.", "r²SCAN can give a metal moments that are too large, or that the real one lacks, and can choose the wrong order."], "caution": "The crystal's structure or ground state is in some doubt; see the notes after the results.", "structure": {"cell": {"a": 3.454, "c": 6.105}, "sites": [["Li", "1a", 0, 0, 0], ["V", "1b", 0, 0, 0.5], ["S", "2d", "1/3", "2/3", 0.2693]], "relaxed_in": "r²SCAN", "starting_structure": "a measured one from the Crystallography Open Database"}, "values": {"band_gap_eV": 1.44, "gap_type": "indirect", "least_direct_gap_eV": 1.51}, "ground_state": {"method": "r²SCAN", "program": "dft", "energy_above_hull_meV_per_atom": 0, "band_gap_eV": 0.0, "magnetic_order": "antiferromagnetic", "kind_of_order_is_decided_in_this_method": false}, "notes_on_the_results": {"notes": ["The structure was relaxed as a metal's, since r²SCAN leaves it no gap.", "The remaining notes are on the crystal's structure and ground state.", "The magnetic order is undecided, since the states that were compared may fill their orbitals differently.", "In its magnetic order, a distortion strains the crystal by up to 1.0%, which is averaged out in the structure that is given.", "The ground state's bands, in r²SCAN, touch or overlap only slightly, and that functional can close a real gap."]}, "run_times": {"this_property": ["HSE06 single point with band energies (8 atoms, 128 k-points, bands at 5 k-points, spin-polarised): 36 s on 16 vCPUs (AMD EPYC)."]}}